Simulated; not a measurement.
{"formula": "HfAs2O7", "space_group": "P2_1/c", "property": "relaxed structure and formation energy", "method": {"name": "r²SCAN", "program": "dft", "known_error": "On oxides and halides in our tests, it missed measured formation enthalpies by 0.07 eV per atom and volumes by 1% on average. Its competing phases and elements may have used any of our builds. Put on one zero, their energies agreed within 0.13 meV per atom in nine of ten, but about one magnetic run in fifty ended in another state."}, "notes": ["A learned potential took the relaxation's first steps, and DFT finished it. No distortion of lower symmetry was looked for, except any that an order of spins or orbitals brings, so the crystal may be unstable against one.", "The values with spin–orbit coupling rest on a further run, with no atom moved. All the others leave it out.", "The hull is built from a list of measured and predicted phases of these elements, in the same method. Most of those were relaxed by a learned potential and then loosely by DFT, which in a few left the potential's cell as it was.", "In our tests the cohesive energies of 22 transition metals missed by 0.4 eV per atom on average, and a compound carries its elements' errors in proportion.", "A label such as As1 counts that element's sites, in the structure's order.", "The formation energy is relative to hcp Hf, black As (not its usual form) and O₂ molecules.", "The gap in r²SCAN is typically 20 to 30% too narrow, by our tests."], "structure": {"cell": {"a": 5.423, "b": 13.27, "c": 10.186, "beta": 121.48}, "sites": [["Hf", "4e", 0.1314, 0.1531, 0.345], ["As", "4e", 0.2828, 0.6865, 0.5653], ["As", "4e", 0.3901, 0.0204, 0.69], ["O", "4e", 0.0191, 0.6768, 0.3828], ["O", "4e", 0.1395, 0.5282, 0.2186], ["O", "4e", 0.1822, 0.7457, 0.1666], ["O", "4e", 0.2676, 0.1197, 0.5729], ["O", "4e", 0.3294, 0.5623, 0.6314], ["O", "4e", 0.4036, 0.2233, 0.9112], ["O", "4e", 0.4621, 0.0665, 0.3649]], "relaxed_in": "r²SCAN", "before_relaxation": {"source": "a guess, made by putting other elements into another crystal's structure, and relaxing or resizing it with learned potentials", "space_group": "P2_1/c", "cell": {"a": 5.415, "b": 13.46, "c": 10.135, "beta": 121.21}, "sites": [["Hf", "4e", 0.1292, 0.1514, 0.3423], ["As", "4e", 0.2831, 0.6893, 0.5673], ["As", "4e", 0.3896, 0.0213, 0.6909], ["O", "4e", 0.0174, 0.6783, 0.385], ["O", "4e", 0.1471, 0.5297, 0.224], ["O", "4e", 0.1825, 0.745, 0.1705], ["O", "4e", 0.257, 0.1174, 0.5699], ["O", "4e", 0.3342, 0.5662, 0.6315], ["O", "4e", 0.4067, 0.2284, 0.9111], ["O", "4e", 0.4542, 0.0632, 0.3615]]}}, "values": {"formation_energy_eV_per_atom": -2.077, "energy_above_hull_meV_per_atom": 0, "cohesive_energy_eV_per_atom": 5.28, "band_gap_eV": 4.98, "gap_is_direct": true, "least_direct_gap_eV": 4.98, "density_g_per_cm3": 4.68, "volume_Å3_per_atom": 15.63, "magnetic_order": "none", "formation_energy_with_spin_orbit_eV_per_atom": -2.075, "band_gap_with_spin_orbit_eV": 4.99, "least_direct_gap_with_spin_orbit_eV": 4.99, "dimensions_of_bonding": 3, "is_polar": false, "nearest_neighbours_Å": {"As–O": 1.66, "Hf–O": 2.04}, "neighbours": {"Hf": "6 O at 2.04 to 2.08 Å [HfO₆ octahedron]", "As1 and As2": "4 O at 1.66 to 1.75 Å [AsO₄ tetrahedron, angles 103 to 114°]", "O1, O2, O3, O4, O6 and O7": "1 As at 1.66 to 1.67 Å and 1 Hf at 2.04 to 2.08 Å (As–O–Hf 138 to 155°)", "O5": "2 As at 1.74 and 1.75 Å (125° apart)"}, "lowest_mixture_of_other_formulas": [{"formula": "Hf2O(AsO4)2", "space_group": "C2/m", "share_of_atoms": 0.65, "formation_energy_eV_per_atom": -2.492, "structure_is_by_analogy": true}, {"formula": "As2O5", "space_group": "P2_12_12_1", "share_of_atoms": 0.35, "formation_energy_eV_per_atom": -1.209, "structure_is_from": "the Materials Project"}], "energy_above_that_mixture_meV_per_atom": -34}, "notes_on_the_results": {"notes": ["Through its 6 O, Hf shares corners with 6 As. Through its 4 O, each As shares corners with 3 Hf and 1 As (As–O–As 125°).", "Another structure of this formula, one built by analogy with a form of TiAs₂O₇, in space group C2/c, lies 5 meV per atom above the crystal, which counts as a tie, and its volume is about 10% smaller.", "The relaxed crystal is itself among the listed phases, one built by analogy with a form of TiAs₂O₇.", "No moments survive from a start with parallel spins.", "The band gap is direct, at Γ."]}, "run_times": {"relaxation_and_ground_state": ["The learned potential PET-MAD, first guess at the structure, which DFT may not use (40 atoms): 16 s on 4 vCPUs (AMD EPYC).", "r²SCAN single point, 2 runs (40 atoms): 17 s (24 k-points, spin-polarised) and 22 s (60 k-points) on 16 vCPUs (AMD EPYC).", "r²SCAN single point (40 atoms, 12 k-points): 28 s on 4 vCPUs (AMD EPYC).", "r²SCAN relaxation (40 atoms, 24 k-points, 6 steps): 23 s on 16 vCPUs (AMD EPYC).", "r²SCAN single point with band energies, 2 runs (40 atoms, 24 k-points): 15 s (bands at 12 k-points) and 27 s (bands at 56 k-points) on 16 vCPUs (AMD EPYC).", "r²SCAN+SOC single point with band energies (40 atoms, 12 k-points, bands at 13 k-points): 47 s on 16 vCPUs (AMD EPYC).", "Together these used 43 vCPU-minutes."]}}